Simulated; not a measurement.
{"formula": "CsCeGeSe4", "space_group": "P2_1", "property": "magnetic ground state among collinear orders", "method": {"name": "r²SCAN+rVV10", "program": "dft", "known_error": "On compounds of Ce, Yb and the actinides in our tests, it told rightly whether a magnet has a net moment or is an antiferromagnet in 29 of 41, and gave moments to 30 of 43 that have no magnetic order. Its competing phases and elements may have used any of our builds. Put on one zero, their energies agreed within 0.13 meV per atom in nine of ten, but about one magnetic run in fifty ended in another state."}, "notes": ["The moments are spins alone, and a site's is that within a sphere whose radius is about 0.4 of its atom's shortest bond.", "r²SCAN leaves the 4f electron of trivalent Ce at the Fermi level, which can make an insulator a metal. A partly filled 4f shell has several states in r²SCAN, and a calculation can end in one that is up to 0.1 eV per atom above the lowest.", "The moment on Ce is the spin alone, without the orbital moment, which opposes the spin and is usually larger."], "caution": "Some of these results are doubtful; see the notes after them.", "values": {"magnetic_order": "ferromagnetic", "kind_of_order_is_decided_in_this_method": false, "net_moment_μB_per_formula_unit": 1.0, "magnetisation_T": 0.053, "site_moments_μB": {"Ce": 1.01}, "list_of_orders": [{"order": "parallel spins", "energy_meV_per_magnetic_atom": 0}, {"order": "spins opposed in none of the Ce–Ce pairs at 4.66 Å, all at 5.40 Å and none at 8.96 Å", "energy_meV_per_magnetic_atom": 0.1}, {"order": "spins opposed in none of the Ce–Ce pairs at 4.66 Å, all at 5.40 Å and all at 8.96 Å", "energy_meV_per_magnetic_atom": 0.1}, {"order": "spins opposed in half of the Ce–Ce pairs at 4.66 Å, half at 5.40 Å and half at 8.96 Å", "energy_meV_per_magnetic_atom": 0.2}, {"order": "spins opposed in all of the Ce–Ce pairs at 4.66 Å, all at 5.40 Å and all at 8.96 Å", "energy_meV_per_magnetic_atom": 0.3}]}, "structure": {"cell": {"a": 6.807, "b": 7.117, "c": 9.708, "beta": 109.57}, "sites": [["Cs", "2a", 0.2434, 0, 0.438], ["Ce", "2a", 0.2652, 0.9792, 0.9481], ["Ge", "2a", 0.2958, 0.516, 0.1743], ["Se", "2a", 0.078, 0.5691, 0.9315], ["Se", "2a", 0.1018, 0.51, 0.3317], ["Se", "2a", 0.4557, 0.2602, 0.7829], ["Se", "2a", 0.4998, 0.2414, 0.2032]], "relaxed_in": "r²SCAN+rVV10", "starting_structure": "a calculated one from the Open Quantum Materials Database"}, "ground_state": {"method": "r²SCAN+rVV10", "program": "dft", "energy_above_hull_meV_per_atom": 0}, "notes_on_the_results": {"notes": ["By their coarse meshes of k-points, the list's energies can be several meV off.", "The lowest orders that were compared lie within 1 meV per magnetic atom of each other, so in this method the crystal would order only below about 10 K, if at all, unless other pairs of spins couple more strongly.", "The magnetic order is undecided, since the lowest states are too close to rank with confidence. One of them has opposed spins and no net moment, and the values are for another.", "This is the lowest state found from 11 collinear starts. The list's distances and energies, per Ce, are from rougher runs with fewer k-points, on the structure relaxed from parallel spins. With the full k-points, and relaxed only where that promised a gain, the best other state lies 0.1 meV per Ce higher. The gap depends on the order: in r²SCAN+rVV10 and on the same k-points, another state, with opposed spins and no net moment, has a gap that is 0.06 eV wider. The list leaves out further states, from +0.4 up.", "Beside the open 4f shell of trivalent Ce, the gap in r²SCAN+rVV10 usually opens at the 4f levels, and one of this size was typically a third of HSE06's in our tests."]}}